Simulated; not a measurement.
{"series": "Guests on Sb's site in InSb (F-43m)", "what_changes": "the guest", "about": "These values are gathered from the members' own records, and the series may have further members that aren't given here. A pair of members is compared in the methods that have both. The methods disagree on it if two put it in opposite orders, each by more than any stated margin, and it's otherwise too close to tell if one is within that margin. Signs are counted likewise. A percentage is null where the mean size is within the margin. Agreement between methods doesn't show that they're right.", "quantities": [{"quantity": "the donor level, at which it stops being positive, in eV below the conduction-band bottom", "methods_and_checks": ["Each member is one guest atom in a supercell at one k-point, corrected for the cell's size, and usually by a larger cell in r²SCAN, which in narrow gaps has four. With VASP its structures were searched for in PBEsol and relaxed in r²SCAN, with rVV10 where that is named. The hybrids HSE06 and DD-RSH-CAM, in our DFT code, start mainly from those and from each other's, and r²SCAN's levels are set against HSE06's band edges, so the three aren't independent. Spin–orbit coupling is left out. Where an element has several sites, members may be on different ones. A value that isn't settled is left out, and the members' own records have further doubts. On 104 measured levels r²SCAN was 14% of the gap off on average, which passed our mark. It missed on 3d metals on a site and in Ge. On 105 measured levels HSE06 was 13% of the gap off on average, which passed our mark. It missed on 3d metals on a site, on interstitials and in Ge. On 98 measured levels DD-RSH-CAM was 16% of the gap off on average, which passed our mark. It missed on 3d metals on a site, on interstitials, in Ge, on single acceptors, on interstitial hydrogen and on 3d metals. The tests of the method as it's run here weren't blind: the calculation, and our rules for which values count, were refined after results on those cases had been seen, though nothing was fitted to them. In earlier blind tests against measurement, all three passed our mark on hydrogen and missed it on single donors, and r²SCAN passed it on 3d metals and missed it on single acceptors. A level in the gap is never negative, so the tally of signs says nothing here."], "members": [{"member": "H", "note": "It is (+2/0) in r²SCAN+rVV10. It isn't settled in HSE06 and DD-RSH-CAM.", "r²SCAN+rVV10": 0.18}, {"member": "B", "note": "None is counted, though there may be one, in each method."}, {"member": "C", "note": "None was found in each method."}, {"member": "F", "note": "It is (+2/0) in each method.", "r²SCAN+rVV10": 0.26, "HSE06": 0.14, "DD-RSH-CAM": 0.32}, {"member": "Si", "note": "None was found in each method."}, {"member": "P", "note": "None was found in each method."}, {"member": "S", "note": "A hydrogen-like model gives it in each method.", "r²SCAN+rVV10": 0.0, "HSE06": 0.0, "DD-RSH-CAM": 0.0}, {"member": "Cl", "note": "A hydrogen-like model gives it in r²SCAN+rVV10 and HSE06. It isn't settled in DD-RSH-CAM.", "r²SCAN+rVV10": 0.0, "HSE06": 0.0}, {"member": "Ge", "note": "None was found in each method."}, {"member": "As", "note": "None was found in each method."}, {"member": "Se", "note": "A hydrogen-like model gives it in each method.", "r²SCAN+rVV10": 0.0, "HSE06": 0.0, "DD-RSH-CAM": 0.0}, {"member": "Br", "note": "A hydrogen-like model gives it in each method.", "r²SCAN+rVV10": 0.0, "HSE06": 0.0, "DD-RSH-CAM": 0.0}, {"member": "Sn", "note": "None was found in each method."}, {"member": "Te", "note": "A hydrogen-like model gives it in each method.", "r²SCAN+rVV10": 0.0, "HSE06": 0.0, "DD-RSH-CAM": 0.0}, {"member": "I", "note": "A hydrogen-like model gives it in each method.", "r²SCAN+rVV10": 0.0, "HSE06": 0.0, "DD-RSH-CAM": 0.0}, {"member": "Bi", "note": "None was found in each method."}], "agreement": {"margin": 0.05, "all methods": {"on_each_member's_sign": {"agree": 1, "disagree": 0, "too_close_to_tell": 6}, "on_each_pair's_order": {"agree": 6, "disagree": 0, "too_close_to_tell": 15}}, "HSE06 against r²SCAN+rVV10": {"on_each_member's_sign": {"agree": 1, "disagree": 0, "too_close_to_tell": 6}, "on_each_pair's_order": {"agree": 6, "disagree": 0, "too_close_to_tell": 15}, "mean_difference": -0.0171, "mean_absolute_difference_as_percent_of_the_mean_size": null, "mean_absolute_difference_in_changes_between_members_as_percent_of_their_mean_size": 46.2}, "DD-RSH-CAM against r²SCAN+rVV10": {"on_each_member's_sign": {"agree": 1, "disagree": 0, "too_close_to_tell": 5}, "on_each_pair's_order": {"agree": 5, "disagree": 0, "too_close_to_tell": 10}, "mean_difference": 0.01, "mean_absolute_difference_as_percent_of_the_mean_size": null, "mean_absolute_difference_in_changes_between_members_as_percent_of_their_mean_size": 23.1}}}, {"quantity": "the acceptor level, at which it turns negative, in eV above the valence-band top", "methods_and_checks": ["Each member is one guest atom in a supercell at one k-point, corrected for the cell's size, and usually by a larger cell in r²SCAN, which in narrow gaps has four. With VASP its structures were searched for in PBEsol and relaxed in r²SCAN, with rVV10 where that is named. The hybrids HSE06 and DD-RSH-CAM, in our DFT code, start mainly from those and from each other's, and r²SCAN's levels are set against HSE06's band edges, so the three aren't independent. Spin–orbit coupling is left out. Where an element has several sites, members may be on different ones. A value that isn't settled is left out, and the members' own records have further doubts. On 104 measured levels r²SCAN was 14% of the gap off on average, which passed our mark. It missed on 3d metals on a site and in Ge. On 105 measured levels HSE06 was 13% of the gap off on average, which passed our mark. It missed on 3d metals on a site, on interstitials and in Ge. On 98 measured levels DD-RSH-CAM was 16% of the gap off on average, which passed our mark. It missed on 3d metals on a site, on interstitials, in Ge, on single acceptors, on interstitial hydrogen and on 3d metals. The tests of the method as it's run here weren't blind: the calculation, and our rules for which values count, were refined after results on those cases had been seen, though nothing was fitted to them. In earlier blind tests against measurement, all three passed our mark on hydrogen and missed it on single donors, and r²SCAN passed it on 3d metals and missed it on single acceptors. A level in the gap is never negative, so the tally of signs says nothing here."], "members": [{"member": "H", "note": "None is counted, though there may be one, in r²SCAN+rVV10. It isn't settled in HSE06 and DD-RSH-CAM."}, {"member": "B", "note": "A hydrogen-like model gives it in each method.", "r²SCAN+rVV10": 0.02, "HSE06": 0.02, "DD-RSH-CAM": 0.02}, {"member": "C", "note": "A hydrogen-like model gives it in each method.", "r²SCAN+rVV10": 0.02, "HSE06": 0.02, "DD-RSH-CAM": 0.02}, {"member": "O", "note": "None is counted, though there may be one, in HSE06 and DD-RSH-CAM. It isn't settled in r²SCAN+rVV10."}, {"member": "F", "note": "None was found in HSE06. None is counted, though there may be one, in r²SCAN+rVV10 and DD-RSH-CAM."}, {"member": "Si", "note": "A hydrogen-like model gives it in each method.", "r²SCAN+rVV10": 0.02, "HSE06": 0.02, "DD-RSH-CAM": 0.02}, {"member": "P", "note": "None was found in each method."}, {"member": "S", "note": "None is counted, though there may be one, in each method."}, {"member": "Cl", "note": "None was found in r²SCAN+rVV10 and HSE06. It isn't settled in DD-RSH-CAM."}, {"member": "Ge", "note": "A hydrogen-like model gives it in each method.", "r²SCAN+rVV10": 0.02, "HSE06": 0.02, "DD-RSH-CAM": 0.02}, {"member": "As", "note": "None was found in each method."}, {"member": "Se", "note": "None is counted, though there may be one, in each method."}, {"member": "Br", "note": "None was found in each method."}, {"member": "Sn", "note": "It is probably shallower than is given in r²SCAN+rVV10. A spread carrier makes it less sure in HSE06 and DD-RSH-CAM.", "r²SCAN+rVV10": 0.07, "HSE06": 0.1, "DD-RSH-CAM": 0.15}, {"member": "Te", "note": "None was found in each method."}, {"member": "I", "note": "None was found in each method."}, {"member": "Bi", "note": "None was found in each method."}], "agreement": {"margin": 0.05, "all methods": {"on_each_member's_sign": {"agree": 1, "disagree": 0, "too_close_to_tell": 4}, "on_each_pair's_order": {"agree": 0, "disagree": 0, "too_close_to_tell": 10}}, "HSE06 against r²SCAN+rVV10": {"on_each_member's_sign": {"agree": 1, "disagree": 0, "too_close_to_tell": 4}, "on_each_pair's_order": {"agree": 0, "disagree": 0, "too_close_to_tell": 10}, "mean_difference": 0.006, "mean_absolute_difference_as_percent_of_the_mean_size": null, "mean_absolute_difference_in_changes_between_members_as_percent_of_their_mean_size": null}, "DD-RSH-CAM against r²SCAN+rVV10": {"on_each_member's_sign": {"agree": 1, "disagree": 0, "too_close_to_tell": 4}, "on_each_pair's_order": {"agree": 0, "disagree": 0, "too_close_to_tell": 10}, "mean_difference": 0.016, "mean_absolute_difference_as_percent_of_the_mean_size": null, "mean_absolute_difference_in_changes_between_members_as_percent_of_their_mean_size": null}}}, {"quantity": "formation energy from the elements at 0 K, with the Fermi level in mid-gap, in eV", "methods_and_checks": ["The guest comes from its element at 0 K, and any atom that it replaces returns to its own, so no compound limits their chemical potentials. The Fermi level is in the middle of HSE06's gap, and each method has its own lowest charge there. The elements have r²SCAN's structures and magnetic orders in each method, but for weak moments and moves worth under 0.05 eV, and any change that r²SCAN found in a larger supercell is added in each. Unless it's noted otherwise, the r²SCAN and rev-vdW-DF2 values are VASP's, shifted by our DFT code's difference from it on single points in r²SCAN. The HSE06 value comes from the same code and supercells as its levels, with no dispersion forces. The rev-vdW-DF2 value comes from single points in VASP on r²SCAN's structures and spins, at each charge within 0.5 eV of the lowest in r²SCAN. HSE06's and rev-vdW-DF2's formation energies haven't been checked against measurements."], "members": [{"member": "H", "r²SCAN+rVV10": 2.59, "rev-vdW-DF2": 1.95}, {"member": "B", "r²SCAN+rVV10": 2.97, "HSE06": 3.06, "rev-vdW-DF2": 2.44}, {"member": "C", "r²SCAN+rVV10": 3.38, "HSE06": 3.59, "rev-vdW-DF2": 2.86}, {"member": "F", "note": "The charge in mid-gap is 0 in r²SCAN+rVV10, +2 in HSE06, 0 in rev-vdW-DF2.", "r²SCAN+rVV10": -1.58, "HSE06": -1.36, "rev-vdW-DF2": -2.01}, {"member": "Si", "r²SCAN+rVV10": 1.19, "HSE06": 1.21, "rev-vdW-DF2": 0.91}, {"member": "P", "r²SCAN+rVV10": -0.02, "HSE06": 0.01, "rev-vdW-DF2": -0.17}, {"member": "S", "r²SCAN+rVV10": -0.6, "HSE06": -0.47, "rev-vdW-DF2": -0.76}, {"member": "Cl", "r²SCAN+rVV10": -0.54, "HSE06": -0.25, "rev-vdW-DF2": -0.65}, {"member": "Ge", "r²SCAN+rVV10": 0.89, "HSE06": 0.91, "rev-vdW-DF2": 0.61}, {"member": "As", "r²SCAN+rVV10": -0.18, "HSE06": -0.15, "rev-vdW-DF2": -0.28}, {"member": "Se", "r²SCAN+rVV10": -0.74, "HSE06": -0.68, "rev-vdW-DF2": -0.79}, {"member": "Br", "r²SCAN+rVV10": -0.2, "HSE06": -0.12, "rev-vdW-DF2": -0.27}, {"member": "Sn", "r²SCAN+rVV10": 0.94, "HSE06": 0.99, "rev-vdW-DF2": 0.74}, {"member": "Te", "r²SCAN+rVV10": -0.53, "HSE06": -0.51, "rev-vdW-DF2": -0.49}, {"member": "I", "r²SCAN+rVV10": 0.08, "HSE06": 0.17, "rev-vdW-DF2": 0.05}, {"member": "Bi", "r²SCAN+rVV10": 0.36, "HSE06": 0.37, "rev-vdW-DF2": 0.31}], "agreement": {"margin": 0.1, "all methods": {"on_each_member's_sign": {"agree": 14, "disagree": 0, "too_close_to_tell": 2}, "on_each_pair's_order": {"agree": 111, "disagree": 1, "too_close_to_tell": 8}}, "rev-vdW-DF2 against r²SCAN+rVV10": {"on_each_member's_sign": {"agree": 14, "disagree": 0, "too_close_to_tell": 2}, "on_each_pair's_order": {"agree": 112, "disagree": 0, "too_close_to_tell": 8}, "mean_difference": -0.223, "mean_absolute_difference_as_percent_of_the_mean_size": 21.7, "mean_absolute_difference_in_changes_between_members_as_percent_of_their_mean_size": 14.6}, "HSE06 against r²SCAN+rVV10": {"on_each_member's_sign": {"agree": 13, "disagree": 0, "too_close_to_tell": 2}, "on_each_pair's_order": {"agree": 98, "disagree": 0, "too_close_to_tell": 7}, "mean_difference": 0.09, "mean_absolute_difference_as_percent_of_the_mean_size": 9.5, "mean_absolute_difference_in_changes_between_members_as_percent_of_their_mean_size": 6.3}}}, {"quantity": "its charge with the Fermi level in mid-gap", "methods_and_checks": ["Each member is one guest atom in a supercell at one k-point, corrected for the cell's size, and usually by a larger cell in r²SCAN, which in narrow gaps has four. With VASP its structures were searched for in PBEsol and relaxed in r²SCAN, with rVV10 where that is named. The hybrids HSE06 and DD-RSH-CAM, in our DFT code, start mainly from those and from each other's, and r²SCAN's levels are set against HSE06's band edges, so the three aren't independent. Spin–orbit coupling is left out. Where an element has several sites, members may be on different ones. A value that isn't settled is left out, and the members' own records have further doubts. On 104 measured levels r²SCAN was 14% of the gap off on average, which passed our mark. It missed on 3d metals on a site and in Ge. On 105 measured levels HSE06 was 13% of the gap off on average, which passed our mark. It missed on 3d metals on a site, on interstitials and in Ge. On 98 measured levels DD-RSH-CAM was 16% of the gap off on average, which passed our mark. It missed on 3d metals on a site, on interstitials, in Ge, on single acceptors, on interstitial hydrogen and on 3d metals. The tests of the method as it's run here weren't blind: the calculation, and our rules for which values count, were refined after results on those cases had been seen, though nothing was fitted to them. In earlier blind tests against measurement, all three passed our mark on hydrogen and missed it on single donors, and r²SCAN passed it on 3d metals and missed it on single acceptors. In the tallies, a charge of 0 or two equal charges count as too close to tell."], "members": [{"member": "H", "r²SCAN+rVV10": 0.0}, {"member": "B", "r²SCAN+rVV10": -2.0, "HSE06": -2.0, "DD-RSH-CAM": -2.0}, {"member": "C", "r²SCAN+rVV10": -1.0, "HSE06": -1.0, "DD-RSH-CAM": -1.0}, {"member": "F", "r²SCAN+rVV10": 0.0, "HSE06": 2.0, "DD-RSH-CAM": 0.0}, {"member": "Si", "r²SCAN+rVV10": -1.0, "HSE06": -1.0, "DD-RSH-CAM": -1.0}, {"member": "P", "r²SCAN+rVV10": 0.0, "HSE06": 0.0, "DD-RSH-CAM": 0.0}, {"member": "S", "r²SCAN+rVV10": 1.0, "HSE06": 1.0, "DD-RSH-CAM": 1.0}, {"member": "Cl", "r²SCAN+rVV10": 2.0, "HSE06": 2.0}, {"member": "Ge", "r²SCAN+rVV10": -1.0, "HSE06": -1.0, "DD-RSH-CAM": -1.0}, {"member": "As", "r²SCAN+rVV10": 0.0, "HSE06": 0.0, "DD-RSH-CAM": 0.0}, {"member": "Se", "r²SCAN+rVV10": 1.0, "HSE06": 1.0, "DD-RSH-CAM": 1.0}, {"member": "Br", "r²SCAN+rVV10": 2.0, "HSE06": 2.0, "DD-RSH-CAM": 2.0}, {"member": "Sn", "r²SCAN+rVV10": -1.0, "HSE06": -1.0, "DD-RSH-CAM": -1.0}, {"member": "Te", "r²SCAN+rVV10": 1.0, "HSE06": 1.0, "DD-RSH-CAM": 1.0}, {"member": "I", "r²SCAN+rVV10": 2.0, "HSE06": 2.0, "DD-RSH-CAM": 2.0}, {"member": "Bi", "r²SCAN+rVV10": 0.0, "HSE06": 0.0, "DD-RSH-CAM": 0.0}], "agreement": {"all methods": {"on_each_member's_sign": {"agree": 11, "disagree": 0, "too_close_to_tell": 4}, "on_each_pair's_order": {"agree": 81, "disagree": 3, "too_close_to_tell": 21}}, "HSE06 against r²SCAN+rVV10": {"on_each_member's_sign": {"agree": 11, "disagree": 0, "too_close_to_tell": 4}, "on_each_pair's_order": {"agree": 81, "disagree": 3, "too_close_to_tell": 21}, "mean_difference": 0.133, "mean_absolute_difference_as_percent_of_the_mean_size": 13.3, "mean_absolute_difference_in_changes_between_members_as_percent_of_their_mean_size": 18.2}, "DD-RSH-CAM against r²SCAN+rVV10": {"on_each_member's_sign": {"agree": 10, "disagree": 0, "too_close_to_tell": 4}, "on_each_pair's_order": {"agree": 75, "disagree": 0, "too_close_to_tell": 16}, "mean_difference": 0.0, "mean_absolute_difference_as_percent_of_the_mean_size": 0.0, "mean_absolute_difference_in_changes_between_members_as_percent_of_their_mean_size": 0.0}}}, {"quantity": "the distance from the guest to its nearest atom at that charge, in Å", "methods_and_checks": ["It is VASP's, in the first supercell, after a search in PBEsol, and wasn't checked against measurement. Each functional relaxes from the last one's structure, and stops once it's predicted to gain under 8 meV more (16 in r²SCAN, after its first step), so distances may be a few hundredths of an Å off its own minimum, or still the last one's."], "members": [{"member": "H", "r²SCAN+rVV10": 1.81}, {"member": "B", "r²SCAN+rVV10": 2.31}, {"member": "C", "r²SCAN+rVV10": 2.29}, {"member": "F", "r²SCAN+rVV10": 2.25}, {"member": "Si", "r²SCAN+rVV10": 2.6}, {"member": "P", "r²SCAN+rVV10": 2.63}, {"member": "S", "r²SCAN+rVV10": 2.7}, {"member": "Cl", "r²SCAN+rVV10": 2.81}, {"member": "Ge", "r²SCAN+rVV10": 2.63}, {"member": "As", "r²SCAN+rVV10": 2.7}, {"member": "Se", "r²SCAN+rVV10": 2.79}, {"member": "Br", "r²SCAN+rVV10": 2.94}, {"member": "Sn", "r²SCAN+rVV10": 2.74}, {"member": "Te", "r²SCAN+rVV10": 2.92}, {"member": "I", "r²SCAN+rVV10": 3.09}, {"member": "Bi", "r²SCAN+rVV10": 2.87}]}]}